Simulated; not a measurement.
{"formula": "PtSb2", "space_group": "Pa-3", "property": "relaxed structure and ground state", "method": {"name": "PBE0", "program": "dft", "in_general": "The crystal is relaxed with density functional theory in a plane-wave PAW code, using PBE0, a hybrid functional with a quarter of exact exchange, with spin. DFT starts from a learned potential's guess (PET-MAD or PET-OMat) where that lies near the starting structure, and from the starting structure too where the guess goes far. A few collinear magnetic orders are tried wherever a moment survives, and the relaxation keeps the starting symmetry unless such an order lowers it. All this is at 0 K, for perfectly ordered crystals, without zero-point energy, spin–orbit coupling, a Hubbard U or long-range dispersion forces. Here r²SCAN relaxes each crystal first and searches its magnetic orders. PBE0 then relaxes it again on a coarser k-mesh, and its energy is corrected to the usual mesh by the change that r²SCAN shows between the two. In HSE06, where we tested it, that leaves an error of about 2 meV per atom in an insulator, and up to 20 in a metal. Where both functionals give a crystal no moments and a gap of over 0.15 eV, and r²SCAN shows that the coarser mesh displaces its structure, that is corrected in the same way."}, "caution": "Some of these results are doubtful; see the notes after them.", "values": {"volume_Å3_per_atom": 22.48, "density_g_per_cm3": 10.8, "formation_energy_eV_per_atom": -0.635, "band_gap_eV": 0.6, "least_direct_gap_eV": 0.85, "magnetic_order": "none"}, "structure": {"cell": {"a": 6.461}, "sites": [["Pt", "4a", 0, 0, 0], ["Sb", "8c", 0.3757, 0.3757, 0.3757]], "relaxed_in": "PBE0", "starting_structure": "a measured one from the Crystallography Open Database", "before_relaxation": {"space_group": "Pa-3", "cell": {"a": 6.442}, "sites": [["Pt", "4a", 0, 0, 0], ["Sb", "8c", 0.3753, 0.3753, 0.3753]]}}, "measured": ["Measured at an unlisted temperature: a = 6.442 Å (Zeitschrift für anorganische und allgemeine Chemie, 1994; COD 9012348). The relaxed volume is 0.9% larger. In the measured cell, the relaxed fractional coordinates put every atom within 0.01 Å of its measured place."], "notes_on_the_results": {"notes": ["Relaxed PtSb₂: space group Pa-3, 12 atoms in the primitive cell, 22.48 Å³ per atom, 10.80 g/cm³", "Neighbours: Pt has 6 Sb at 2.68 Å [octahedron, angles 85 to 95°]. Sb has 3 Pt at 2.68 Å and 1 Sb at 2.78 Å.", "Formation energy: −0.635 eV per atom, from fcc Pt (space group Fm-3m, ferromagnetic in the lowest state that our search found in PBE0, unlike the real metal) and rhombohedral Sb (space group R-3m).", "Magnetism: no moments. No lower state with moments came from a search in r²SCAN, or from a start with high spins in PBE0.", "r²SCAN had relaxed the crystal to 22.93 Å³ per atom.", "Band gap (PBE0): 0.60 eV, indirect, from a point near k = (0.23, 0, 0) to Γ. At their nearest, the two edges' k-points lie 0.22 Å⁻¹ apart. The least direct gap is 0.85 eV, at a point near k = (0.19, 0, 0). Here k is in the reciprocal axes of the conventional cell. On this structure r²SCAN has no gap. PBE0 is meant for wide gaps. In our tests, those that it put under 5 eV were 0.5 eV too wide on average, though ZnO's and AgCl's were a little too narrow."], "on_the_method": {"caveats": ["Here k is in the reciprocal axes of the conventional cell. On this structure r²SCAN has no gap. PBE0 is meant for wide gaps. In our tests, those that it put under 5 eV were 0.5 eV too wide on average, though ZnO's and AgCl's were a little too narrow."]}}, "run_times": {"this_calculation": ["r²SCAN single point, 7 runs (12 atoms): from 4 s (54 k-points) to 55 s (128 k-points, spin-polarised, light settings) on 4 vCPUs (Intel Xeon), summing to 2.3 min.", "r²SCAN relaxation, 2 runs (12 atoms, 4 steps): 36 s (128 k-points) and 38 s (5×5×5 k-mesh) on 4 vCPUs (Intel Xeon).", "PBE0 single point, 4 runs (12 atoms, 54 k-points): from 30 s to 8.0 min (spin-polarised) on 16 vCPUs (Intel Xeon), summing to 14 min.", "PBE0 relaxation (12 atoms, 54 k-points, 5 steps): 2.8 min on 16 vCPUs (Intel Xeon).", "r²SCAN single point with band energies, 2 runs (12 atoms, 250 k-points): 8 s (bands at 61 k-points) and 39 s (bands at 165 k-points) on 16 vCPUs (Intel Xeon).", "r²SCAN single point with band energies, 2 runs (12 atoms, 250 k-points): 16 s (bands at 25 k-points) and 32 s (bands at 42 k-points) on 4 vCPUs (Intel Xeon).", "PBE0 single point with band energies, 3 runs (12 atoms, 54 k-points): from 57 s (bands at 3 k-points) to 1.7 min (bands at 6 k-points) on 16 vCPUs (Intel Xeon), summing to 4.3 min.", "Together these used 6.1 vCPU-hours."]}}